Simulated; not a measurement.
{"formula": "Al3O3N", "space_group": "Pnma", "property": "lattice thermal conductivity", "of": {"temperature_K": 600}, "method": {"name": "the phonons' Boltzmann equation with three-phonon, four-phonon and isotope scattering, and wave-like tunnelling between branches, on forces from r²SCAN", "program": "The DFT code, phono3py 4.13 and FourPhonon 1.3, with our own scripts for the force constants", "known_error": "In our test of r²SCAN near 300 K on 44 crystals that are bonded in three dimensions, it lay typically 13% above single crystals' measured values and 50% above polycrystals', and one in ten was off by a factor of 2."}, "notes": ["The crystal is taken as perfectly ordered, and any mixing of its elements on one kind of site, as in a solid solution, would usually lower the conductivity, and greatly if their masses differ widely.", "The conductivity is a mean over directions, for the perfect lattice as it is at 0 K, whether or not that survives to this temperature.", "The force constants were fitted to the forces in 50 randomly displaced supercells, with Born charges found by perturbation theory with r²SCAN.", "The strongest bonds set the cubic forces' share, which says little of a loosely held atom.", "The carriers' medians are weighted by the heat that each mode carries, and that of the free path needn't be the product of the other two. These medians follow whichever modes still carry the heat, so more scattering can raise them.", "Branches are counted from the lowest at each wavevector.", "The phonons' mesh has 245 wavevectors, and a listed mode's share of the heat is that of all its equivalent wavevectors together. The modes nearest Γ also stand for the longer waves that the mesh misses, so their shares, and those of the lowest frequencies, depend on the mesh.", "Tunnelling between branches is in the conductivity, and is left out of the shares of the heat and of the medians.", "The grains' walls are taken to scatter every phonon. The values by axis within one grain have the bulk crystal's tunnelling.", "An element's sites are numbered in the order in which the structure lists them.", "Wavevectors q are in the reciprocal axes of the conventional cell.", "The remaining notes are on the crystal's structure and ground state.", "The gap in r²SCAN is typically 20 to 30% too narrow, by our tests."], "values": {"conductivity_W_per_m_K": 17, "conductivity_by_axis_W_per_m_K": {"a": 18, "b": 17, "c": 17}, "isotopically_pure_conductivity_W_per_m_K": 17, "conductivity_in_100_nm_grains_W_per_m_K": 12, "conductivity_by_axis_within_one_100_nm_grain_W_per_m_K": {"a": 12, "b": 11, "c": 11}, "frequency_below_which_heat_is_carried_in_100_nm_grains_cm-1": {"50%": 171, "90%": 413}, "percent_of_heat_by_the_lowest_three_branches_in_100_nm_grains": 60, "lattice_thermal_diffusivity_mm2_per_s": 4.3, "isochoric_heat_capacity_MJ_per_m3_K": 4.01, "heat_carriers": {"median_free_path_nm": 40, "median_speed_km_per_s": 6.6, "median_lifetime_ps": 5.9, "percent_of_heat_capacity_that_carries_half_the_heat": 0.66}, "frequency_below_which_heat_is_carried_cm-1": {"50%": 135, "90%": 359}, "percent_of_heat_by_frequency_cm-1": {"0 to 100": 30, "100 to 150": 26, "150 to 200": 17, "200 to 250": 10, "250 to 300": 4, "300 to 350": 3, "350 to 400": 3, "400 to 450": 2, "450 to 500": 1, "over 500": 4}, "percent_of_heat_by_branch": {"1": 18, "2": 35, "3": 19, "4": 7, "5": 3, "6": 0, "7 to 84": 17}, "modes_that_carry_the_most_heat": [{"branch": 2, "at": "q = (1/7, 1/7, 1/5)", "equivalent_wavevectors": 8, "frequency_cm-1": 106, "speed_km_per_s": 7.1, "lifetime_ps": 16, "percent_of_heat": 3.7}, {"branch": 2, "at": "q = (0, 0, 1/5)", "equivalent_wavevectors": 2, "frequency_cm-1": 61, "speed_km_per_s": 7.2, "lifetime_ps": 48, "percent_of_heat": 3.7}, {"branch": 2, "at": "q = (1/7, 0, 0)", "equivalent_wavevectors": 2, "frequency_cm-1": 62, "speed_km_per_s": 7.3, "lifetime_ps": 44, "percent_of_heat": 3.6}, {"branch": 2, "at": "q = (0, 1/7, 0)", "equivalent_wavevectors": 2, "frequency_cm-1": 60, "speed_km_per_s": 7.1, "lifetime_ps": 36, "percent_of_heat": 2.8}, {"branch": 1, "at": "q = (0, 0, 1/5)", "equivalent_wavevectors": 2, "frequency_cm-1": 61, "speed_km_per_s": 7.1, "lifetime_ps": 35, "percent_of_heat": 2.7}, {"branch": 1, "at": "q = (1/7, 1/7, 0)", "equivalent_wavevectors": 4, "frequency_cm-1": 85, "speed_km_per_s": 6.9, "lifetime_ps": 21, "percent_of_heat": 2.6}, {"branch": 2, "at": "q = (1/7, 1/7, 0)", "equivalent_wavevectors": 4, "frequency_cm-1": 86, "speed_km_per_s": 7.0, "lifetime_ps": 20, "percent_of_heat": 2.6}, {"branch": 3, "at": "q = (1/7, 0, 1/5)", "equivalent_wavevectors": 4, "frequency_cm-1": 135, "speed_km_per_s": 11, "lifetime_ps": 7.4, "percent_of_heat": 2.4}], "heat_capacity_weighted_anharmonic_linewidth_percent_of_frequency": 1.6, "cubic_forces_at_classical_thermal_displacements_percent_of_harmonic": 16, "four_phonon_percent_of_heat_carrying_phonons_scattering": 6, "tunnelling_percent_of_conductivity": 8}, "structure": {"cell": {"a": 5.66, "b": 5.613, "c": 7.995}, "sites": [["Al", "4a", 0, 0, 0], ["Al", "4c", 0.007, 0.25, 0.3822], ["Al", "4c", 0.2499, 0.25, 0.7429], ["O", "4c", 0.2405, 0.25, 0.9876], ["O", "8d", 0.0017, 0.0134, 0.7539], ["N", "4c", 0.2729, 0.25, 0.5083]], "relaxed_in": "r²SCAN", "starting_structure": "a calculated one from the Alexandria database"}, "ground_state": {"method": "r²SCAN", "program": "dft", "energy_above_hull_meV_per_atom": 54, "magnetic_order": "none"}, "notes_on_the_results": {"notes": ["The conductivity would be 6% higher without four-phonon scattering, and unchanged in the relaxation-time approximation.", "Our own correction for the longest sound waves, which phono3py's mesh samples poorly, gives 15% of the conductivity.", "Tunnelling isn't calculated again for the mean values without four-phonon scattering, with one isotope of each element and in grains, but is held at 1.4 W/(m K).", "By the fitted force constants, the lowest optical mode at Γ is 227 cm⁻¹, moving the atoms mostly along b, with 74% of its kinetic energy on Al (70% on Al1) and 16% on O (11% on O1); and the lowest mode of the waves that double the cell, at q = (0, 0, 1/2), is 145 cm⁻¹, moving the atoms mostly along b, with 59% of its kinetic energy on Al (22% on Al1 and 19% on Al2), 31% on O (21% on O2 and 10% on O1) and 10% on N.", "A separate calculation of its harmonic spectrum, by frozen waves, found no imaginary mode at its own wavevectors."]}, "run_times": {"this_property": ["Drawing of randomly displaced supercells: 2 s on 4 vCPUs (AMD EPYC).", "r²SCAN single point, 54 runs: from 6 s (84 atoms, 2×2×2 k-mesh) to 33 s (140 atoms, 2×2×2 k-mesh) on 16 vCPUs (AMD EPYC), summing to 12 min.", "r²SCAN DFPT permittivity and Born charges with their ground state (28 atoms, 36 k-points, further k-points of its own for the field's response): 13 s on 16 vCPUs (AMD EPYC).", "phono3py and FourPhonon, phonon Boltzmann transport with three-phonon scattering and randomly sampled four-phonon processes, after a fit of force constants to given forces (28 atoms, 245 three-phonon q-points): 5.6 min on 16 vCPUs (AMD EPYC).", "Together these used 4.9 vCPU-hours."]}}